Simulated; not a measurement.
{"formula": "LaAuGaAl2", "space_group": "Imm2", "property": "orbital make-up of the electronic states", "method": {"name": "r²SCAN, with Löwdin's projections of the states", "program": "our DFT code", "known_error": "In our tests on 61 crystals, our DFT code and VASP agreed within 0.05 eV on a centre and 1 point on a share nine times in ten, but another choice of orbitals often changes a share by 10 to 60% of itself, and typically moves a centre by 0.1 eV, or by 0.3 for an early metal's d and 0.7 for a metal's p."}, "notes": ["Our DFT code projects the states on free atoms' orbitals, made orthogonal by Löwdin's method, and our own script averages over energy, so counts and shares are approximate.", "A shell's centre is the mean energy of the middle 80% of its filled states, over all its element's atoms, and its marks are the means around their 10% and 90% points. Its count includes its share of the bonds, so a formally empty shell has one too.", "Energies are from the Fermi level, and states are counted down to −12 eV, or −17 for La 5d, Ga 4s, Ga 4p and Al 3p. A shell may have gaps between its marks, so its centre is a mean and needn't be a level. Weight in a distant band can pull a mark far out, and the centre too.", "Densities of states are of both spins, and are converged to about 5%, except beside narrow peaks and in dips. Those at the Fermi level are averaged over about 0.1 eV, so beside a steep edge they take in its tail.", "The rest of the states lies in shells that aren't named, such as most elements' outer s, or in no orbital, as between the atoms. Most metals' empty p shells aren't projected on, so their neighbours' counts and shares take in part of that weight.", "The d shell of La is wide enough to take in part of the neighbours' states, so its weight in the filled states and at the Fermi level can be too high.", "The f shell of La is empty in the free atom, so its count is mixed in from other states, and its weight in the filled states and at the Fermi level depends much on the projection.", "These states are calculated without spin–orbit coupling, which would split Au 5d."], "values": {"filled_shells": {"La 5d": {"electrons_per_atom": 2.2, "centre_eV": -2.29, "lower_mark_eV": -6.5, "upper_mark_eV": -0.4}, "La 4f": {"electrons_per_atom": 0.2, "centre_eV": -1.67, "lower_mark_eV": -5.2, "upper_mark_eV": -0.2}, "Au 5d": {"electrons_per_atom": 9.5, "centre_eV": -5.6, "lower_mark_eV": -6.5, "upper_mark_eV": -4.3}, "Ga 4s": {"electrons_per_atom": 1.1, "centre_eV": -6.67, "lower_mark_eV": -9.2, "upper_mark_eV": -2.2}, "Ga 4p": {"electrons_per_atom": 2.3, "centre_eV": -3.2, "lower_mark_eV": -7.1, "upper_mark_eV": -0.7}, "Al 3p": {"electrons_per_atom": 2.1, "centre_eV": -3.12, "lower_mark_eV": -7.5, "upper_mark_eV": -0.7}}, "states_at_the_fermi_level_per_eV_per_atom": 0.24, "mean_states_per_eV_per_atom_in_ranges_from_the_fermi_level": {"−1.5 to 0 eV": 0.48, "−0.3 to 0 eV": 0.32, "0 to 0.3 eV": 0.21, "0 to 1.5 eV": 0.34}, "shares_at_the_fermi_level_percent": {"La 5d": 33, "Al 3p": 29, "Ga 4p": 14, "La 4f": 5, "Au 5d": 4, "Ga 4s": 3, "the rest": 12}, "states_at_the_fermi_level_per_eV_per_atom_of_its_element": {"La 5d": 0.4, "La 4f": 0.064, "Au 5d": 0.048, "Ga 4s": 0.033, "Ga 4p": 0.17, "Al 3p": 0.18}}, "structure": {"cell": {"a": 4.352, "b": 4.399, "c": 10.818}, "sites": [["La", "2a", 0, 0, 0], ["Au", "2a", 0, 0, 0.3648], ["Ga", "2b", 0, 0.5, 0.236], ["Al", "2a", 0, 0, 0.5951], ["Al", "2b", 0, 0.5, 0.7418]], "relaxed_in": "r²SCAN", "starting_structure": "a calculated one from the Alexandria database"}, "ground_state": {"method": "r²SCAN", "program": "our DFT code", "energy_above_hull_meV_per_atom": 31, "magnetic_order": "none"}, "notes_on_the_results": {"notes": ["Within 1.5 eV of the Fermi level the density of states, per eV and atom and averaged over about 0.1 eV, is highest (0.73) at −1.40 eV. It stays above half of that from −2.48 to −0.28 eV, which reaches beyond those 1.5 eV. Within 1.5 eV of the Fermi level it is lowest (0.20) at +0.30 eV."]}, "run_times": {"this_property": ["Our DFT code, r²SCAN single point with density of states (5 atoms, 9×9×9 k-mesh, 16×16×16 k-mesh for the density of states): 24 s on 16 vCPUs (AMD EPYC)."]}}